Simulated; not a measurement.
{"formula": "CeRh6Si4", "space_group": "P-6m2", "property": "phonon-limited electrical resistivity", "method": {"name": "An attempt at harmonic phonons and their coupling to the electrons by linear response in r²SCAN, without spin–orbit coupling, and then at the Boltzmann equation, whose result our own script scales to the converged plasma energy", "program": "dft", "known_error": "In our tests it gave 0.35 to 1.6 times the measured resistivities of 37 compounds, and typically 0.85 times, but no crystal in those tests has f electrons among its bands."}, "notes": ["The DFT code relaxed the crystal again in r²SCAN, where its volume is the same. Linear response gave its harmonic phonons and their coupling to the electrons, on a mesh that stands for a supercell 11 Å wide. The electrons' smearing of 0.4 eV, with which the phonons were calculated, can hide a weak charge-density wave. For the sums over the Fermi surface, the phonons and their coupling were interpolated onto a much denser mesh.", "r²SCAN treats the f electrons of Ce as ordinary band electrons, which is wrong where they are nearly localised. Their repulsion, which is left out, makes them heavier and scatters the carriers, so the real resistivity may be several times higher. Spin–orbit coupling is left out, which may matter with Ce.", "The remaining notes are on the crystal's structure and ground state.", "r²SCAN leaves the 4f electron of trivalent Ce at the Fermi level, which can make an insulator a metal. A partly filled 4f shell has several states in r²SCAN, and a calculation can end in one that is up to 0.1 eV per atom above the lowest."], "caution": "Some of these results are doubtful; see the notes after them.", "values": {"resistivity_300K_microohm_cm": null}, "structure": {"cell": {"a": 6.978, "c": 3.788}, "sites": [["Ce", "1a", 0, 0, 0], ["Rh", "3j", 0.5323, 0.4677, 0], ["Rh", "3k", 0.1986, 0.8014, 0.5], ["Si", "1c", "1/3", "2/3", 0], ["Si", "3k", 0.7978, 0.2022, 0.5]], "relaxed_in": "r²SCAN", "starting_structure": "a calculated one from the Open Quantum Materials Database"}, "ground_state": {"method": "r²SCAN", "program": "dft", "energy_above_hull_meV_per_atom": 0, "magnetic_order": "antiferromagnetic", "kind_of_order_is_decided_in_this_method": false}, "notes_on_the_results": {"notes": ["No value is given. The ground state has moments, which a run in PBEsol didn't keep, and this calculation is of the crystal without them.", "The run's numbers follow all the same. They may be far off.", "By the Boltzmann equation, phonons give a perfect crystal 24.5 μΩ cm at 300 K, as the inverse of its mean conductivity. It is 24.9 in the plane of a and b, and 23.8 along c.", "Carriers, in r²SCAN: a plasma energy of 2.70 eV, 0.34 states per eV per atom at the Fermi level, and a root mean square speed of 0.34 × 10⁶ m/s. The plasma energy is a root mean square over directions. It is 2.67 in the plane of a and b, and 2.75 along c. The density of states is averaged over much less than 0.1 eV, and a mean over that range differs from it.", "Scattering: λ = 0.16, and λ_tr = 0.16 with each collision counted by how much it turns the current. Half of λ_tr comes from phonons under 21.2 meV. The lifetime, by Drude's formula, is 27.4 fs.", "In μΩ cm, the resistivity is 1207 λ_tr over the square of the plasma energy in eV, times 0.93 for how fully 300 K excites the phonons, and times 0.98 for the rest: the current favours the states that scatter least, and the bands change within kT of the Fermi level. With only the temperature and the phonons' excitation changed, as in Ziman's formula, it rises by 0.382% per K at 300 K, and falls to 3.04 μΩ cm at 77 K, where that formula errs high. Half of the resistivity at 77 K comes from phonons under 17.6 meV.", "The mean free path, weighted by the current, is 10.7 nm. A square wire 8 nm wide along c, the best of three directions at right angles, would have 55.1 μΩ cm, if its walls scatter every electron diffusely. Wires in other directions may differ: in our two tests on cubic metals, they gave up to 7% more in NiAl, and about twice as much in ReO₃.", "By Drude's formula, the resistivity is scaled from the plasma energy on the Fermi surface's mesh to the converged one. The mean free path isn't scaled, and its change with the mesh isn't given. With an eighth of the points on the mesh for the Fermi surface, the resistivity comes out 2% lower, and the wire's differs by 1%. The full mesh's density of states is within 3% of the converged one. The phonons' own mesh wasn't refined. At q = (0, 0, 0.5) and q = (0.5, 0, 0.5) in the reciprocal axes of the cell that is given, where a distortion would double the primitive cell, the phonons are merely interpolated, so an instability there could be missed.", "The remaining notes are on the crystal's structure and ground state.", "The magnetic order is undecided, since the lowest states are too close to rank with confidence. Only some starts reach its moments, and DFT often gives such a metal moments that the real one lacks, so this one's may not be real."]}, "run_times": {"this_property": ["r²SCAN single point, 2 runs (11 atoms): 13 s (96 k-points) and 31 s (637 k-points) on 4 vCPUs (Intel Xeon).", "r²SCAN relaxation (11 atoms, 270 k-points, 3 steps): 33 s on 4 vCPUs (Intel Xeon).", "r²SCAN DFPT electron–phonon coupling with its ground state, Boltzmann resistivity and Eliashberg equations (11 atoms, 324 k-points, 12-point q-mesh, 6,144-point fine k- and q-mesh): 29 min on 60 vCPUs (Intel Xeon).", "Together these used 29 vCPU-hours."]}}